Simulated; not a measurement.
{"formula": "C24H30B2N2O2", "space_group": "P-1", "property": "relaxed structure and formation energy", "method": {"name": "r²SCAN+rVV10", "program": "dft", "known_error": "On molecular and organic crystals with hydrogen in our tests, none with a Hubbard U, it put 14 formation energies 0.1 eV per atom below their measured enthalpies, and made volumes 5% too small, on average. Its competing phases and elements may have used any of our builds. Put on one zero, their energies agreed within 0.13 meV per atom in nine of ten, but about one magnetic run in fifty ended in another state."}, "notes": ["The hull is built from a list of measured and predicted phases of these elements, in the same method. Most of those were relaxed by a learned potential and then loosely by DFT, which in a few left the potential's cell as it was.", "The formation energy leaves out zero-point energy, which matters with so much hydrogen.", "The cohesive energy is relative to free atoms, and not to free molecules.", "An organic compound can lie far above the hull and still keep, since its bonds change only over high barriers.", "The groups are judged by their atoms' distances, and leave out bonds to metals.", "A label such as C1 counts that element's sites, in the structure's order.", "The formation energy is relative to graphite, H₂ molecules, α-rhombohedral B, O₂ molecules and N₂ molecules.", "Our list of phases has no other structure of this formula, so none was compared."], "caution": "Some of these results are doubtful; see the notes after them.", "structure": {"cell": {"a": 6.922, "b": 7.177, "c": 10.797, "alpha": 82.2, "beta": 79.11, "gamma": 69.62}, "sites": [["C", "2i", 0.0341, 0.2283, 0.0612], ["C", "2i", 0.0652, 0.1354, 0.4087], ["C", "2i", 0.14, 0.8148, 0.5301], ["C", "2i", 0.1646, 0.1853, 0.7328], ["C", "2i", 0.2084, 0.9469, 0.4403], ["C", "2i", 0.2145, 0.083, 0.1245], ["C", "2i", 0.2104, 0.2995, 0.6242], ["C", "2i", 0.37, 0.3722, 0.1488], ["C", "2i", 0.3244, 0.0272, 0.7755], ["C", "2i", 0.4466, 0.4805, 0.2314], ["C", "2i", 0.4269, 0.9002, 0.3844], ["C", "2i", 0.4146, 0.2552, 0.5654], ["H", "2i", 0.038, 0.8453, 0.99], ["H", "2i", 0.0868, 0.334, -0.0072], ["H", "2i", 0.0075, 0.2173, 0.783], ["H", "2i", 0.0889, 0.6842, 0.8691], ["H", "2i", 0.087, 0.4223, 0.5878], ["H", "2i", 0.1677, 0.9604, 0.178], ["H", "2i", 0.2357, 0.48, 0.1093], ["H", "2i", 0.2461, 0.669, 0.5551], ["H", "2i", 0.3253, 0.5409, 0.3106], ["H", "2i", 0.3452, 0.012, 0.0523], ["H", "2i", 0.2977, 0.9302, 0.8578], ["H", "2i", 0.4905, 0.6052, 0.1789], ["H", "2i", 0.488, 0.3252, 0.0652], ["H", "2i", 0.4527, 0.3386, 0.4787], ["H", "2i", 0.4159, 0.6192, 0.7288], ["B", "2i", 0.2932, 0.1909, 0.2177], ["O", "2i", 0.1264, 0.2682, 0.3269], ["N", "2i", 0.4765, 0.0153, 0.281]], "relaxed_in": "r²SCAN+rVV10", "before_relaxation": {"source": "a measured one from the Crystallography Open Database", "space_group": "P-1", "cell": {"a": 7.246, "b": 7.368, "c": 11.081, "alpha": 82.68, "beta": 77.3, "gamma": 68.24}, "sites": [["C", "2i", 0.02, 0.2259, 0.0828], ["C", "2i", 0.0598, 0.1339, 0.4146], ["C", "2i", 0.1393, 0.8192, 0.5244], ["C", "2i", 0.1916, 0.1692, 0.7381], ["C", "2i", 0.2026, 0.9516, 0.4405], ["C", "2i", 0.2048, 0.0894, 0.1355], ["C", "2i", 0.2306, 0.2826, 0.6335], ["C", "2i", 0.3429, 0.3727, 0.1611], ["C", "2i", 0.3493, 0.0191, 0.7763], ["C", "2i", 0.4147, 0.4782, 0.2407], ["C", "2i", 0.4164, 0.9065, 0.3823], ["C", "2i", 0.4275, 0.243, 0.5737], ["H", "2i", 0.0215, 0.8473, 0.9648], ["H", "2i", 0.0542, 0.3276, 0.0305], ["H", "2i", 0.0601, 0.1947, 0.7818], ["H", "2i", 0.0886, 0.7169, 0.8504], ["H", "2i", 0.1257, 0.3837, 0.6042], ["H", "2i", 0.1732, 0.9801, 0.1814], ["H", "2i", 0.2295, 0.4687, 0.1285], ["H", "2i", 0.233, 0.6964, 0.5399], ["H", "2i", 0.3104, 0.5269, 0.3113], ["H", "2i", 0.3158, 0.0374, 0.0674], ["H", "2i", 0.3218, 0.9408, 0.8455], ["H", "2i", 0.4443, 0.5855, 0.1928], ["H", "2i", 0.4511, 0.324, 0.091], ["H", "2i", 0.4562, 0.3176, 0.5028], ["H", "2i", 0.4656, 0.6114, 0.7318], ["B", "2i", 0.2758, 0.1952, 0.2248], ["O", "2i", 0.1171, 0.2682, 0.3368], ["N", "2i", 0.4582, 0.0204, 0.2815]]}}, "values": {"formation_energy_eV_per_atom": -0.183, "energy_above_hull_meV_per_atom": 169, "cohesive_energy_eV_per_atom": 4.9, "band_gap_eV": 1.72, "gap_is_direct": true, "least_direct_gap_eV": 1.72, "density_g_per_cm3": 1.35, "volume_Å3_per_atom": 8.2, "magnetic_order": "none", "covalent_groups_of_non_metals_per_formula_unit": {"C24H30B2N2O2": 1}, "dimensions_of_bonding": 0, "is_polar": false, "nearest_neighbours_Å": {"C–H": 1.08, "C–O": 1.33, "C–N": 1.34, "C–C": 1.38, "B–O": 1.5}, "neighbours": {"C1 and C10": "3 H at 1.09 to 1.10 Å and 1 C at 1.53 Å", "C2": "1 O at 1.33 Å and 2 C at 1.39 and 1.41 Å", "C3, C4, C7 and C12": "1 H at 1.08 Å and 2 C at 1.38 to 1.40 Å (C–C–C 119 to 122°)", "C5": "3 C (1 at 1.40, 1 at 1.41 and 1 at 1.46 Å)", "C6 and C8": "2 H at 1.10 Å (104 to 105° apart), 1 C at 1.53 Å and 1 B at 1.61 to 1.62 Å (C–C–B 112 to 117°)", "C9": "1 H at 1.08 Å, 1 N at 1.34 Å and 1 C at 1.38 Å (N–C–C 123°)", "C11": "1 N at 1.36 Å and 2 C at 1.40 and 1.46 Å", "H1, H2, H3, H4, H5, H6, H7, H8, H9, H10, H11, H12, H13, H14 and H15": "1 C at 1.08 to 1.10 Å", "B": "1 O at 1.50 Å, 2 C at 1.61 and 1.62 Å and 1 N at 1.63 Å", "O": "1 C at 1.33 Å and 1 B at 1.50 Å (C–O–B 118°)", "N": "2 C at 1.34 and 1.36 Å (120° apart) and 1 B at 1.63 Å"}, "lowest_mixture_of_other_formulas": [{"formula": "CH4", "space_group": "I-43m", "share_of_atoms": 0.542, "formation_energy_eV_per_atom": -0.258, "structure_is_from": "the Materials Project"}, {"formula": "C", "share_of_atoms": 0.292}, {"formula": "NH4B3O5", "space_group": "C2/c", "share_of_atoms": 0.087, "formation_energy_eV_per_atom": -1.793, "structure_is_from": "the Materials Project"}, {"formula": "NH3", "space_group": "P2_13", "share_of_atoms": 0.053, "formation_energy_eV_per_atom": -0.365, "structure_is_from": "the Materials Project"}, {"formula": "BN", "space_group": "P6_3/mmc", "share_of_atoms": 0.027, "formation_energy_eV_per_atom": -1.409, "structure_is_from": "the Materials Project"}], "energy_above_that_mixture_meV_per_atom": 169}, "measured": ["Measured at an unlisted temperature: a = 7.246 Å, b = 7.368 Å, c = 11.081 Å, α = 82.68°, β = 77.30° and γ = 68.24° (Inorganic Chemistry, 2009; COD 4302844). The relaxed volume is 8.0% smaller. In the measured cell, the relaxed fractional coordinates put every atom but H within 0.24 Å of its measured place, and every H within 0.44 Å. A measured place of H is often rough, above all where it was found with X-rays, which hardly see H and put it too near the atom that it is bonded to."], "notes_on_the_results": {"notes": ["DFT reaches this structure both by itself and after a learned potential has taken the relaxation's first steps. No distortion of lower symmetry was looked for, except any that an order of spins or orbitals brings, so the crystal may be unstable against one.", "Its volume ends 8% smaller than in the measured structure from which it began. The calculation leaves out thermal and zero-point expansion.", "The strongest bonds, judged by their lengths, form separate C₂₄H₃₀B₂O₂N₂ groups, and the shortest contact between those is H–H at 2.00 Å. Between atoms other than H it is C–C at 3.20 Å.", "No moments survive from a start with parallel spins.", "The band gap is direct, at the zone-boundary point k = (0, 0.5, 0). Here k is in the reciprocal axes of the conventional cell.", "In our tests on crystals of molecules, so narrow a gap in r²SCAN+rVV10 was typically 25 to 40% narrower than HSE06's, which may itself be too narrow."]}, "run_times": {"relaxation_and_ground_state": ["The learned potential PET-MAD, first guess at the structure, which DFT may not use (60 atoms): 52 s on 4 vCPUs (AMD EPYC).", "r²SCAN+rVV10 single point, 2 runs (60 atoms, 18 k-points, spin-polarised): 10 to 11 s each on 16 vCPUs (AMD EPYC).", "r²SCAN+rVV10 relaxation, 5 runs (60 atoms): from 10 s (12 k-points, 6 steps) to 25 s (18 k-points, 12 steps) on 16 vCPUs (AMD EPYC), summing to 1.7 min.", "r²SCAN+rVV10 single point with band energies, 2 runs (60 atoms, 24 k-points): 12 s (bands at 46 k-points) and 25 s (bands at 110 k-points) on 16 vCPUs (AMD EPYC).", "Together these used 46 vCPU-minutes."]}}